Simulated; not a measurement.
{"formula": "MgInCrS4", "space_group": "Imma", "property": "band gap and magnetic moments under pressure", "method": {"name": "r²SCAN, from cells of slightly less and more volume with the shape and atoms relaxed, at 0 K", "program": "dft", "known_error": "In our tests of r²SCAN on nine mostly stiff crystals without moments, the gap's dE/d ln V was on average 1.0 eV from the measured one and its dE/dP 7 meV per GPa, though a soft crystal's error per GPa can be many times that, and those tests say nothing of a magnet's slopes."}, "notes": ["The remaining notes are on the crystal's structure and ground state.", "r²SCAN can choose the wrong magnetic order, or give one to a crystal that really has none."], "caution": "Some of these results are doubtful; see the notes after them.", "structure": {"cell": {"a": 7.335, "b": 7.45, "c": 10.584}, "sites": [["Mg", "4e", 0, 0.25, 0.6246], ["In", "4a", 0, 0, 0], ["Cr", "4c", 0.25, 0.25, 0.25], ["S", "8h", 0, 0.0291, 0.2478], ["S", "8i", 0.2428, 0.25, 0.0199]], "relaxed_in": "r²SCAN", "starting_structure": "a calculated one from the Materials Project"}, "values": {"gap_slope_with_pressure_meV_per_GPa": 3.6, "gap_slope_with_log_volume_eV": -0.28, "least_direct_gap_slope_with_log_volume_eV": -1.15, "log_moment_slope_with_log_volume": 0.37, "hydrostatic_bulk_modulus_GPa": 78.4}, "ground_state": {"method": "r²SCAN", "program": "dft", "energy_above_hull_meV_per_atom": 24, "band_gap_eV": 1.69, "magnetic_order": "antiferromagnetic"}, "notes_on_the_results": {"notes": ["With 2% less and more volume (steps of 0.02 in ln V), and the shape and atoms relaxed, in the same magnetic order, the pressure changes by +1.64 and −1.50 GPa, which is a bulk modulus of 78.4 GPa. Each 1% of volume changes a by 0.37%, b by 0.33% and c by 0.30%.", "The r²SCAN gap changes by +5 meV when squeezed and by −7 meV when stretched, so dE/d ln V is −0.28 eV and dE/dP is 3.6 meV per GPa.", "The least direct gap changes by +22 meV when squeezed and by −24 meV when stretched, so its dE/d ln V is −1.15 eV and its dE/dP is 14.6 meV per GPa.", "The integral of the spin density's size, which is 0.51 μB per atom, changes by −0.73% when squeezed and by +0.76% when stretched, so d ln m/d ln V is 0.37.", "A slope of under 1 eV in the volume is within the method's error, so even its sign is unsure.", "The remaining notes are on the crystal's structure and ground state.", "Without a U, the gap in r²SCAN of a compound with moments on an open d shell can be several times too narrow."]}, "run_times": {"this_property": ["r²SCAN relaxation in a fixed cell, 8 runs (28 atoms, 72 k-points, spin-polarised): from 36 s (2 steps) to 57 s (3 steps) on 16 vCPUs (AMD EPYC), summing to 6.8 min.", "r²SCAN single point with band energies, 3 runs (28 atoms, 72 k-points, bands at 35 k-points, spin-polarised): 34 to 36 s each on 16 vCPUs (AMD EPYC), summing to 1.7 min.", "Together these used 2.3 vCPU-hours."]}}